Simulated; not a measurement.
{"formula": "Zn2Ge2As3P", "space_group": "C2", "property": "point defect", "of": {"defect": "interstitial H"}, "method": {"name": "HSE06 supercell at one k-point, with the atoms held where r²SCAN left them after a search in PBEsol, and corrected for its size", "program": "VASP 6.6.1, with our DFT code for the band gap and the permittivities, and pydefect 0.10.1 for the correction", "known_error": "Hydrogen's levels were 0.09 eV from measured ones on average in eight semiconductors."}, "notes": ["Charges from +1 to −1 were calculated, in a supercell of 48 atoms whose images lie 10.5 Å apart. There, at one mean-value k-point, away from Γ, VASP relaxed eleven defect structures with PBEsol, and then, with r²SCAN, the best at each charge that the defect held. A relaxation stops, often at its first step in the second functional, once it is predicted to gain under 4 meV more in the first or 8 meV in the second, and that gain is counted. One that runs out of steps may have up to 50 meV left. The size correction (after Kumagai and Oba) uses a static permittivity of 14.0 to 14.5 by axis.", "Only its likeliest places were calculated, so a lower one may have been missed. Only the nearest neighbours are listed, so longer bonds may be left out."], "structure": {"cell": {"a": 12.393, "b": 5.625, "c": 5.605, "beta": 116.63}, "sites": [["Zn", "4c", 0.1208, 0, 0.8612], ["Ge", "4c", 0.1236, 0.4862, 0.3786], ["As", "2a", 0, 0.7392, 0], ["As", "4c", 0.2499, 0.2404, 0.2488], ["P", "2b", 0, 0.2484, 0.5]], "relaxed_in": "r²SCAN", "starting_structure": "a calculated one from the Open Quantum Materials Database"}, "values": {"host_band_gap_eV": 1.35, "stable_charges": [1, -1], "transition_levels": [{"charges": "+1/-1", "above_valence_band_eV": 0.98, "below_conduction_band_eV": 0.37}]}, "ground_state": {"method": "r²SCAN", "program": "our DFT code", "energy_above_hull_meV_per_atom": 3, "magnetic_order": "none"}, "notes_on_the_results": {"notes": ["VASP then ran HSE06 on two of the defect's structures and on the perfect cell, with the atoms held. Those are the states that were stable in r²SCAN or might become so, and the hybrid hasn't tested any other charge. The valence-band top is the perfect cell's highest level, moved by r²SCAN's step from its k-point to the true top, and the gap of 1.4 eV is HSE06's by our DFT code.", "As the Fermi level rises through the gap, the defect's charge goes from +1 to −1. (+1/−1) lies 0.98 eV above the valence-band top and 0.37 eV below the conduction-band bottom. It takes more than one electron at once (negative U), and there the charge 0 lies 0.36 eV higher by a hydrogen-like estimate.", "Counting from the valence-band top, the study from r²SCAN's energies, in the same gap, has (+1/−1) at 0.90 eV.", "At a charge of +1, it has 1 P at 1.39 Å. At a charge of −1, it has 1 Ge at 1.57 Å.", "The remaining notes are on the crystal's structure and ground state.", "At its size, the gap in r²SCAN is typically 20 to 40% too narrow, by our tests, and can be under half the real one."]}, "run_times": {"this_property": ["Our DFT code, r²SCAN single point (8 atoms, 48 k-points): 7 s on 4 vCPUs (AMD EPYC).", "Our DFT code, HSE06 single point with band energies (8 atoms, 5×5×5 k-mesh, bands at 3 k-points): 2.2 min on 16 vCPUs (AMD EPYC).", "Our DFT code, r²SCAN single point with band energies (8 atoms, 5×5×5 k-mesh, bands at 4 k-points): 10 s on 4 vCPUs (AMD EPYC).", "Our DFT code, r²SCAN DFPT Γ-point phonons, permittivity and Born charges with their ground state (8 atoms, 128 k-points, 432-point k-mesh for the density and further k-points of its own for the field's response): 2.5 min on 16 vCPUs (AMD EPYC).", "pydefect, finite-size charge corrections, 13 runs: 2 to 3 s each on 4 vCPUs, summing to 32 s.", "Its runs, timed or not, include those on the perfect crystal, and the semilocal search for the defect's structures."]}}